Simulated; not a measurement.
{"step": "C2H2* + O* → CHC* + OH*", "face": "W(110)", "about": "Part of a network of reactions for the thermal atomic layer deposition of W on itself. The slab was cut from the crystal at rev-vdW-DF2's lattice (a = 3.172 Å), and is 6.7 Å thick, with its lowest 50% of atoms held. In rev-vdW-DF2's tests of this slab with Cl, CO and an adatom, a finer k-mesh than the energies' moved an energy of adsorption by up to 0.04 eV (2.1%), a wider cell (where the site was the same) by 0.010 eV (0.5%), and more held layers by 0.02 eV (0.8%), where the percentages are of those energies' mean size.", "method": "Plane-wave PAW DFT in our DFT code. rev-vdW-DF2 made the structures and vibrations, from starts that learned potentials proposed, and r²SCAN+rVV10, optB88-vdW and RPBE are single points on those structures. optB88-vdW is close kin to rev-vdW-DF2, so their agreement shows little, and RPBE has no dispersion, so it binds large fragments too weakly. A star marks what is adsorbed. Each fragment is alone in its cell on a clean face, where a film that grows is crowded and rough. Energies are electronic, with no zero-point energy unless they say so. The slab is W64, with its lowest 32 atoms held, in a cell of 1.14 nm² by 22.5 Å, with a dipole correction. Its k-mesh is 3×3 for structures and 3×3 for energies, which are extrapolated from a Gaussian smearing of 0.2 eV. Each energy had a search for lower electronic states. rev-vdW-DF2's also tested for a magnet, and the other methods have spin only where it found one. Wavenumbers are with the slab held still, so by the reduced mass the stretch of a bond to one of its atoms is too low, by up to about half where that atom is much the lighter. Reactants and products are each at their lowest found, and apart, from runs that aren't among those timed here. Atoms count as bonded within 1.22 times the sum of their covalent radii plus 0.1 Å, and hollows of different stacking aren't told apart.", "search": "The learned potential PET-MAD began 18 scans and 40 guesses with the bonds half made, and refined the lowest, which it also tried at 24 other places. Another learned potential climbed from 32 copies of the lowest tops. DFT tried 2 of the lowest paths, and a lower one may exist. Moves between sites and conformers are taken to be faster than the step. One calculator jumped between all these structures, which is the likely cause of any warning on its trajectory's energy.", "known_errors": ["Against 15 barriers of small molecules on Ru, Rh, Ir and NiAl, derived from measurements (three are those of functionals that match molecular beams, one of them RPBE), the mean absolute error was 0.41 eV (46% of the mean size) in rev-vdW-DF2, 0.50 (55%) in r²SCAN+rVV10, 0.35 (39%) in optB88-vdW and 0.16 (18%) in RPBE. On average rev-vdW-DF2 put the 7 from the gas 0.56 eV (77%) too low, the 5 splittings on the surface 0.29 eV (31%) too low and the 3 recombinations 0.28 eV (22%) too high. In rev-vdW-DF2, 29 differences between them of over 0.2 eV (0.87 on average) were 58% off, and 86% had the right sign. So rev-vdW-DF2 missed our pass mark (0.2 eV and 25%, with differences under 50% off and 85% right in sign). RPBE met it. Trends between faces are barely tested. No measured case had a halogen, a precursor or a large ligand, or was on Mo or a silicide.", "A random 162 steps were searched again on PET-MAD alone, about three times as hard and from another seed. In rev-vdW-DF2 its top was over 0.1 eV lower (about 14% of a typical barrier) in 24, and that much higher in 11. Only 10 of the lower ones were converged saddles that lead to the products, and those were at most 0.5 eV lower.", "As a test of the program alone, VASP made r²SCAN+rVV10 single points on the same structures for 1099 steps of smaller fragments without spin. Its barriers differed from our DFT code's by a mean 0.004 eV (0.6% of their mean size), and by at most 0.03."], "outcome": "The top is a saddle that was converged on DFT's forces, with a negative curvature along its mode. DFT relaxations from its two sides gave the structures before and after it. Those could stop at 0.05 eV/Å, so either may be a shelf and no true minimum.", "top_above_the_reactants_eV": {"rev-vdW-DF2": 1.89, "r²SCAN+rVV10": 2.02, "optB88-vdW": 1.97, "RPBE": 1.97, "range": "0.13 eV, 7% of their mean size (0.13 eV without RPBE)"}, "reaction_energy_eV": {"rev-vdW-DF2": 1.28, "r²SCAN+rVV10": 1.3, "optB88-vdW": 1.29, "RPBE": 1.31, "range": "0.03 eV, 2% of their mean size (0.02 eV without RPBE)", "signs": "agree"}, "rates": {"about": "By transition-state theory, at kT/h over the highest in free energy of the top and the two sides, with no tunnelling, diffusion or count of equivalent paths. Where two fragments meet, a constant is per site, and is to be multiplied by both coverages. The adsorbate's atoms vibrate harmonically on a rigid slab, with imaginary modes and those under 50 cm⁻¹ raised to that, which understates the entropy of what is loosely bound.", "°C": [200, 300, 400], "forward": {"rev-vdW-DF2_zero_point_change_to_the_top_eV": -0.15, "rev-vdW-DF2_prefactor_over_the_top_at_300_°C_per_s": "9.4e+12", "log10_rate_constant_per_s": {"rev-vdW-DF2": [-5.7, -2.4, -0.1], "r²SCAN+rVV10": [-7.0, -3.5, -1.0], "optB88-vdW": [-6.5, -3.0, -0.6], "RPBE": [-6.5, -3.1, -0.6], "range": [1.3, 1.1, 0.9], "range_without_RPBE": [1.3, 1.1, 0.9]}}, "backward": {"rev-vdW-DF2_zero_point_change_to_the_top_eV": -0.14, "rev-vdW-DF2_prefactor_over_the_top_at_300_°C_per_s": "5.6e+12", "log10_rate_constant_per_s": {"rev-vdW-DF2": [7.7, 8.6, 9.2], "r²SCAN+rVV10": [6.6, 7.7, 8.5], "optB88-vdW": [7.1, 8.1, 8.8], "RPBE": [7.3, 8.3, 8.9], "range": [1.1, 0.9, 0.7], "range_without_RPBE": [1.1, 0.9, 0.7]}}}, "in_rev-vdW-DF2": {"apart": {"C2H2*": "C to 3 W (×2)", "O*": "O to 3 W", "CHC*": "C to 3 W (×2)", "OH*": "O to 3 W"}, "along_the_path": {"before": {"eV_against_the_top_on_the_structures_mesh": -1.83, "parting_C1–H2_Å": 1.1, "forming_H2–O5_Å": 2.75, "bonded": "C to 3 W (×2); O to 3 W"}, "top": {"eV_against_the_top_on_the_structures_mesh": 0.0, "parting_C1–H2_Å": 1.55, "forming_H2–O5_Å": 1.24, "bonded": "C to 3 W (×2); H to 1 W; O to 3 W"}, "after": {"eV_against_the_top_on_the_structures_mesh": -0.55, "parting_C1–H2_Å": 2.85, "forming_H2–O5_Å": 0.98, "bonded": "C to 3 W (×2); O to 2 W"}}, "at_the_top": {"bonds_to_the_slab_Å": {"C1–W(s)": [2.06, 2.2, 2.24], "H2–W(s)": [2.06], "C3–W(s)": [2.21, 2.3, 2.31], "O5–W(s)": [2.11, 2.12, 2.27]}, "own_bonds_Å": {"C1–C3": 1.43, "C3–H4": 1.1, "H2–O5": 1.24}, "bader_charge_e": -2.19, "bader_charges_e": {"C1": -0.94, "H2": 0.44, "C3": -0.62, "H4": 0.08, "O5": -1.14}, "work_function_eV": {"clean": 5.02, "with_it": 4.83}, "d_band_centre_of_the_bonded_atoms_when_clean_eV": 0.0, "largest_move_of_a_slab_atom_Å": 0.1, "wavenumbers_cm-1": "1569i 296 331 340 383 428 466 477 520 770 915 979 1189 1390 2949", "structure_Å": "C1 0.00 0.00 1.37; H2 -0.51 1.40 1.80; C3 1.11 -0.88 1.57; H4 1.49 -1.10 2.58; O5 -0.86 2.52 1.39; W(s) -0.38 -1.78 0.06; W(s) -1.37 0.77 0.04; W(s) 1.55 0.76 0.01; W(s) 2.40 -1.84 0.06; W(s) -2.26 3.39 0.05; W(s) 0.55 3.34 0.06"}}, "run_times": ["a search for a fragment's poses with the learned potential PET-MAD (68 atoms): 113 s on 16 vCPUs (Intel Xeon).", "a search for a step's saddles with the learned potential PET-MAD (69 atoms): 898 s on 16 vCPUs (AMD EPYC).", "rev-vdW-DF2 search for a saddle and its ends in our DFT code, with the learned potential PET-MAD choosing the steps (69 atoms): 802 s on 16 vCPUs (AMD EPYC).", "rev-vdW-DF2 relaxation of a slab in our DFT code (64 atoms): 78 s on 16 vCPUs (Intel Xeon).", "rev-vdW-DF2 single point on a slab in our DFT code, with a search for lower electronic states, 3 runs (64 to 69 atoms): 35 to 486 s each on 16 vCPUs (AMD EPYC, Intel Xeon).", "r²SCAN+rVV10 single point on a slab in our DFT code, with a search for lower electronic states, 2 runs (64 to 69 atoms): 196 to 248 s each on 16 vCPUs (Intel Xeon).", "optB88-vdW single point on a slab in our DFT code, with a search for lower electronic states, 2 runs (64 to 69 atoms): 75 to 169 s each on 16 vCPUs (AMD EPYC, Intel Xeon).", "RPBE single point on a slab in our DFT code, with a search for lower electronic states, 2 runs (64 to 69 atoms): 36 to 39 s each on 16 vCPUs (AMD EPYC).", "searches for saddles and their ends with a learned potential, and not DFT (69 atoms): 11 s on one shared H100.", "rev-vdW-DF2 force constants of an adsorbate by finite differences in our DFT code (69 atoms): 640 s on 16 vCPUs (AMD EPYC)."]}